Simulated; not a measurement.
{"series": "Capture at the (-1/-2) level of Be_Ga in β-Ga₂O₃, alone and with a neighbouring defect", "what_changes": "the neighbour", "about": "These values are gathered from the members' own records, and the series may have further members that aren't given here. A pair of members is compared in the methods that have both. The methods disagree on it if two put it in opposite orders, each by more than any stated margin, and it's otherwise too close to tell if one is within that margin. Signs are counted likewise. A percentage is null where the mean size is within the margin. Agreement between methods doesn't show that they're right.", "quantities": [{"quantity": "the level above the valence band, in eV", "methods_and_checks": ["DFT, in supercells of 120 to 224 sites, with the screened hybrid HSE06, r²SCAN with 1/ε∞ of exact exchange (DD-r²SCAN), the middle-range hybrid HISS and plain r²SCAN. Each has its own band edges and its own curves, along the line between the two charges' minima. A small v is a vacancy. HSE06's levels passed their lab check, missing 55 measured ones, mostly in Si, Ge and GaN, by 0.13 eV on average (10% of the gap), while HISS's and r²SCAN's failed it. HSE06's differences within a host missed by 0.14 eV, nearly their own mean size, its only three in oxides were about 0.4 eV too shallow, and no gate oxide or silicon nitride was checked."], "members": [{"member": "Be_Ga–C_O", "note": "It lies on site 1 of Ga's 2 kinds (4 O at a mean 1.84 Å in the crystal) and site 3 of O's 3 kinds (3 Ga at a mean 1.87 Å in the crystal). Its own record has further notes. It's outside the gap in r²SCAN.", "HSE06": 4.13, "DD-r²SCAN": 4.66, "HISS": 4.73, "r²SCAN": 3.09}, {"member": "Be_Ga–Mg_Ga", "note": "It lies on site 1 of Ga's 2 kinds (4 O at a mean 1.84 Å in the crystal) and site 2 of Ga's 2 kinds (6 O at a mean 2.00 Å in the crystal). Its own record has further notes.", "HSE06": 1.62, "DD-r²SCAN": 2.42, "HISS": 2.23, "r²SCAN": 0.89}, {"member": "Be_Ga–Ca_Ga", "note": "It lies on site 1 of Ga's 2 kinds (4 O at a mean 1.84 Å in the crystal) and site 2 of Ga's 2 kinds (6 O at a mean 2.00 Å in the crystal). Its own record has further notes.", "HSE06": 1.89, "DD-r²SCAN": 2.71, "HISS": 2.55, "r²SCAN": 1.1}, {"member": "Be_Ga–Fe_Ga", "note": "It lies on site 1 of Ga's 2 kinds (4 O at a mean 1.84 Å in the crystal) and site 2 of Ga's 2 kinds (6 O at a mean 2.00 Å in the crystal). Its own record has further notes. It's outside the gap in r²SCAN.", "HSE06": 4.08, "DD-r²SCAN": 4.89, "HISS": 4.4, "r²SCAN": 3.49}, {"member": "Be_Ga–Zn_Ga", "note": "It lies on site 1 of Ga's 2 kinds (4 O at a mean 1.84 Å in the crystal) and site 2 of Ga's 2 kinds (6 O at a mean 2.00 Å in the crystal). Its own record has further notes.", "HSE06": 1.86, "DD-r²SCAN": 2.69, "HISS": 2.52, "r²SCAN": 1.04}], "agreement": {"margin": 0.03, "all methods": {"on_each_member's_sign": {"agree": 5, "disagree": 0}, "on_each_pair's_order": {"agree": 8, "disagree": 1, "too_close_to_tell": 1}}, "DD-r²SCAN against HSE06": {"on_each_member's_sign": {"agree": 5, "disagree": 0}, "on_each_pair's_order": {"agree": 8, "disagree": 1, "too_close_to_tell": 1}, "mean_difference": 0.758, "mean_absolute_difference_as_percent_of_the_mean_size": 27.9, "mean_absolute_difference_in_changes_between_members_as_percent_of_their_mean_size": 8.6}, "HISS against HSE06": {"on_each_member's_sign": {"agree": 5, "disagree": 0}, "on_each_pair's_order": {"agree": 9, "disagree": 0, "too_close_to_tell": 1}, "mean_difference": 0.57, "mean_absolute_difference_as_percent_of_the_mean_size": 21.0, "mean_absolute_difference_in_changes_between_members_as_percent_of_their_mean_size": 10.2}, "r²SCAN against HSE06": {"on_each_member's_sign": {"agree": 5, "disagree": 0}, "on_each_pair's_order": {"agree": 8, "disagree": 1, "too_close_to_tell": 1}, "mean_difference": -0.794, "mean_absolute_difference_as_percent_of_the_mean_size": 29.2, "mean_absolute_difference_in_changes_between_members_as_percent_of_their_mean_size": 13.7}}}, {"quantity": "the mean of the two charges' relaxation energies, in eV", "methods_and_checks": ["DFT, in supercells of 120 to 224 sites, with the screened hybrid HSE06, r²SCAN with 1/ε∞ of exact exchange (DD-r²SCAN), the middle-range hybrid HISS and plain r²SCAN. Each has its own band edges and its own curves, along the line between the two charges' minima. A small v is a vacancy. These missed their lab check: 20 in HSE06, mostly in GaN, were too large by 0.17 eV on average (53% of their mean), as an offset and not a factor, though changes within a host were good to 28%."], "members": [{"member": "Be_Ga–C_O", "note": "It lies on site 1 of Ga's 2 kinds (4 O at a mean 1.84 Å in the crystal) and site 3 of O's 3 kinds (3 Ga at a mean 1.87 Å in the crystal). Its own record has further notes. HSE06's, DD-r²SCAN's, HISS's and r²SCAN's rest on an extended curve."}, {"member": "Be_Ga–Mg_Ga", "note": "It lies on site 1 of Ga's 2 kinds (4 O at a mean 1.84 Å in the crystal) and site 2 of Ga's 2 kinds (6 O at a mean 2.00 Å in the crystal). Its own record has further notes.", "HSE06": 1.19, "HISS": 1.47, "r²SCAN": 0.8}, {"member": "Be_Ga–Ca_Ga", "note": "It lies on site 1 of Ga's 2 kinds (4 O at a mean 1.84 Å in the crystal) and site 2 of Ga's 2 kinds (6 O at a mean 2.00 Å in the crystal). Its own record has further notes. r²SCAN's rests on an extended curve.", "HSE06": 1.38, "DD-r²SCAN": 1.54, "HISS": 1.6, "r²SCAN": 1.08}, {"member": "Be_Ga–Fe_Ga", "note": "It lies on site 1 of Ga's 2 kinds (4 O at a mean 1.84 Å in the crystal) and site 2 of Ga's 2 kinds (6 O at a mean 2.00 Å in the crystal). Its own record has further notes. r²SCAN's rests on an extended curve.", "HSE06": 0.98, "DD-r²SCAN": 1.05, "HISS": 1.08, "r²SCAN": 0.69}, {"member": "Be_Ga–Zn_Ga", "note": "It lies on site 1 of Ga's 2 kinds (4 O at a mean 1.84 Å in the crystal) and site 2 of Ga's 2 kinds (6 O at a mean 2.00 Å in the crystal). Its own record has further notes. r²SCAN's rests on an extended curve.", "HSE06": 1.39, "DD-r²SCAN": 1.58, "HISS": 1.66, "r²SCAN": 0.99}]}, {"quantity": "the classical barrier to capturing an electron, in eV, where the level is in the gap and the curves give one under 2.5", "methods_and_checks": ["DFT, in supercells of 120 to 224 sites, with the screened hybrid HSE06, r²SCAN with 1/ε∞ of exact exchange (DD-r²SCAN), the middle-range hybrid HISS and plain r²SCAN. Each has its own band edges and its own curves, along the line between the two charges' minima. A small v is a vacancy. These missed their lab check: half of 16 in HSE06 were 0.12 to 2.3 eV where the measured activation energy is under 0.09, so a high one doesn't show that the real capture is slow."], "members": [{"member": "Be_Ga–C_O", "note": "It lies on site 1 of Ga's 2 kinds (4 O at a mean 1.84 Å in the crystal) and site 3 of O's 3 kinds (3 Ga at a mean 1.87 Å in the crystal). Its own record has further notes."}, {"member": "Be_Ga–Mg_Ga", "note": "It lies on site 1 of Ga's 2 kinds (4 O at a mean 1.84 Å in the crystal) and site 2 of Ga's 2 kinds (6 O at a mean 2.00 Å in the crystal). Its own record has further notes."}, {"member": "Be_Ga–Ca_Ga", "note": "It lies on site 1 of Ga's 2 kinds (4 O at a mean 1.84 Å in the crystal) and site 2 of Ga's 2 kinds (6 O at a mean 2.00 Å in the crystal). Its own record has further notes.", "r²SCAN": 0.06}, {"member": "Be_Ga–Fe_Ga", "note": "It lies on site 1 of Ga's 2 kinds (4 O at a mean 1.84 Å in the crystal) and site 2 of Ga's 2 kinds (6 O at a mean 2.00 Å in the crystal). Its own record has further notes.", "DD-r²SCAN": 0.04, "HISS": 0.0}, {"member": "Be_Ga–Zn_Ga", "note": "It lies on site 1 of Ga's 2 kinds (4 O at a mean 1.84 Å in the crystal) and site 2 of Ga's 2 kinds (6 O at a mean 2.00 Å in the crystal). Its own record has further notes."}]}, {"quantity": "the classical barrier to capturing a hole, in eV, where the level is in the gap and the curves give one under 2.5", "methods_and_checks": ["DFT, in supercells of 120 to 224 sites, with the screened hybrid HSE06, r²SCAN with 1/ε∞ of exact exchange (DD-r²SCAN), the middle-range hybrid HISS and plain r²SCAN. Each has its own band edges and its own curves, along the line between the two charges' minima. A small v is a vacancy. These missed their lab check: half of 16 in HSE06 were 0.12 to 2.3 eV where the measured activation energy is under 0.09, so a high one doesn't show that the real capture is slow."], "members": [{"member": "Be_Ga–C_O", "note": "It lies on site 1 of Ga's 2 kinds (4 O at a mean 1.84 Å in the crystal) and site 3 of O's 3 kinds (3 Ga at a mean 1.87 Å in the crystal). Its own record has further notes. HSE06's is not found, as the level stops moving."}, {"member": "Be_Ga–Mg_Ga", "note": "It lies on site 1 of Ga's 2 kinds (4 O at a mean 1.84 Å in the crystal) and site 2 of Ga's 2 kinds (6 O at a mean 2.00 Å in the crystal). Its own record has further notes. HSE06's, DD-r²SCAN's, HISS's and r²SCAN's rest on an extended curve.", "r²SCAN": 0.06}, {"member": "Be_Ga–Ca_Ga", "note": "It lies on site 1 of Ga's 2 kinds (4 O at a mean 1.84 Å in the crystal) and site 2 of Ga's 2 kinds (6 O at a mean 2.00 Å in the crystal). Its own record has further notes. HSE06's, DD-r²SCAN's, HISS's and r²SCAN's rest on an extended curve.", "r²SCAN": 0.03}, {"member": "Be_Ga–Fe_Ga", "note": "It lies on site 1 of Ga's 2 kinds (4 O at a mean 1.84 Å in the crystal) and site 2 of Ga's 2 kinds (6 O at a mean 2.00 Å in the crystal). Its own record has further notes."}, {"member": "Be_Ga–Zn_Ga", "note": "It lies on site 1 of Ga's 2 kinds (4 O at a mean 1.84 Å in the crystal) and site 2 of Ga's 2 kinds (6 O at a mean 2.00 Å in the crystal). Its own record has further notes. HSE06's, DD-r²SCAN's, HISS's and r²SCAN's rest on an extended curve.", "r²SCAN": 0.03}]}]}